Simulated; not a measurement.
{"material": "amorphous Co₆₂B₃₃Ni₅", "nominal_atomic_percent": {"B": 33.0, "Co": 62.0, "Ni": 5.0}, "how_its_cells_were_made": "The learned potential PET-OMat-S 1.0 cooled 4 melts of about 100 atoms (starting temperature 2400 to 2700 K) at 65 to 73 K/ps, with its pressure corrected to DFT's, to 45% of their starting temperature, and then to 300 K in a few ps. VASP, in r²SCAN at one k-point, with collinear spin from a ferromagnetic start, then relaxed each glass's atoms and volume at 0 K. So fast a quench leaves more disorder than a real glass has, and the composition may really crystallise or unmix.", "cell": "Number 1 of 4. One cell's values scatter about the glass's.", "atoms_in_the_cell": {"B": 33, "Co": 61, "Ni": 5}, "structure": {"method": "A learned potential's quench, relaxed in r²SCAN by VASP.", "cubic_cell_side_angstrom": 9.593, "positions_angstrom": {"B": [[4.16, 3.35, 6.55], [1.97, 4.57, 4.43], [8.33, 1.14, 0.63], [4.9, 8.86, 0.81], [7.75, 4.16, 8.52], [8.39, 3.84, 3.68], [1.81, 6.18, 3.4], [8.75, 0.04, 8.63], [5.74, 7.39, 6.82], [8.91, 7.01, 4.6], [4.69, 6.8, 3.25], [2.21, 2.8, 5.08], [1.4, 2.25, 8.91], [5.16, 2.09, 9.01], [1.29, 7.83, 6.51], [9.51, 2.41, 3.24], [6.14, 7.56, 3.79], [3.97, 3.03, 2.49], [6.57, 1.91, 7.83], [1.29, 8.44, 1.32], [1.53, 1.32, 2.34], [4.71, 5.64, 8.93], [2.29, 0.94, 7.87], [6.54, 3.98, 1.73], [5.75, 4.21, 6.01], [9.2, 1.74, 6.19], [4.6, 0.4, 4.93], [2.84, 6.92, 6.1], [8.58, 6.54, 1.65], [1.67, 9.34, 3.09], [3.42, 4.68, 8.28], [2.98, 5.77, 0.08], [0.99, 4.24, 1.5]], "Co": [[2.73, 2.36, 0.99], [2.23, 8.51, 4.82], [3.01, 0.05, 1.51], [0.51, 7.67, 3.08], [9.31, 0.44, 2.54], [1.79, 3.14, 3.1], [5.37, 9.47, 6.96], [6.93, 5.7, 7.22], [6.55, 0.34, 9.22], [5.68, 2.06, 5.92], [3.35, 2.69, 8.24], [7.73, 2.5, 2.32], [3.41, 5.94, 4.47], [3.96, 0.42, 8.92], [8.63, 4.49, 0.96], [7.69, 3.22, 6.59], [8.66, 6.22, 8.99], [3.31, 1.38, 6.1], [3.26, 1.21, 3.58], [6.67, 7.63, 1.04], [8.93, 2.07, 8.46], [5.58, 3.79, 7.94], [4.6, 7.94, 5.25], [2.44, 4.4, 6.43], [1.03, 1.23, 4.59], [9.1, 9.08, 4.99], [6.55, 3.67, 4.23], [1.07, 6.19, 5.24], [5.03, 4.79, 2.73], [4.88, 8.87, 2.86], [8.19, 5.27, 5.2], [2.86, 7.54, 2.53], [6.93, 2.78, 0.14], [5.11, 7.69, 8.69], [1.55, 4.21, 9.19], [8.83, 8.44, 0.81], [4.01, 3.56, 4.55], [2.77, 5.01, 2.0], [7.29, 5.62, 2.85], [6.5, 5.37, 0.21], [0.17, 5.18, 3.06], [9.49, 4.66, 7.38], [4.93, 1.43, 1.31], [4.41, 5.86, 6.9], [7.86, 8.03, 3.11], [2.81, 7.88, 9.58], [0.25, 3.56, 5.06], [0.61, 0.1, 7.06], [6.56, 9.57, 4.55], [0.61, 7.96, 8.6], [7.42, 8.03, 8.1], [7.68, 0.55, 6.83], [1.92, 6.25, 7.82], [5.78, 5.83, 4.85], [4.58, 3.84, 0.58], [3.01, 8.64, 7.24], [1.07, 0.43, 9.59], [8.05, 1.74, 4.57], [6.91, 0.32, 2.01], [0.31, 2.43, 1.14], [0.97, 6.36, 0.96]], "Ni": [[4.53, 6.6, 1.16], [7.2, 7.62, 5.53], [1.25, 2.46, 6.94], [9.1, 7.03, 6.75], [5.53, 1.78, 3.5]]}}, "density": {"method": "The volume that VASP's r²SCAN gave after the learned potential's quench.", "known_error": "Against 31 measured amorphous metals it was 3% high on average, and its root-mean-square error in a change was 9%.", "g_per_cm3": 7.98}}